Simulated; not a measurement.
{"formula": "CsRbSb2O4", "space_group": "C2", "property": "band gap", "method": {"name": "HSE06, without phonons or spin–orbit coupling, but for the values that name the coupling", "program": "dft", "known_error": "In our tests on 31 oxides and halides of Zn, Cd, Ga, In, Ge, Sn or Sb, HSE06's gap was nearly always narrower than the measured one, by 0.55 eV on average."}, "notes": ["HSE06's band edges were sought on its k-mesh, at points where the ground state's bands lie at or near their edges, and where its own levels pointed to a narrower gap. So a place that symmetry doesn't fix is usually taken from those bands, and is only rough.", "The change that spin–orbit coupling makes to the gap is from HSE06 made self-consistent with it.", "Coordinates of k are in the reciprocal axes of the conventional cell."], "values": {"band_gap_eV": 3.38, "gap_type": "indirect, but nearly direct", "valence_top_at": "near k = (0, 0.56, 0)", "conduction_bottom_at": "near k = (0.19, 1, 0.05)", "least_direct_gap_eV": 3.41, "least_direct_gap_at": "near k = (0.19, 1, 0.05)", "band_gap_with_spin_orbit_eV": 3.37, "least_direct_gap_with_spin_orbit_eV": 3.4}, "structure": {"cell": {"a": 8.04, "b": 9.664, "c": 5.583, "beta": 122.6}, "sites": [["Cs", "2a", 0, 0, 0], ["Rb", "2b", 0, 0.7106, 0.5], ["Sb", "2a", 0, 0.4322, 0], ["Sb", "2b", 0, 0.2662, 0.5], ["O", "4c", 0.1735, 0.3921, 0.4539], ["O", "4c", 0.1743, 0.3054, 0.9571]], "relaxed_in": "r²SCAN", "starting_structure": "a calculated one from the Open Quantum Materials Database"}, "ground_state": {"method": "r²SCAN", "program": "dft", "energy_above_hull_meV_per_atom": 7, "band_gap_eV": 2.73, "band_gap_with_spin_orbit_eV": 2.72, "magnetic_order": "none"}, "run_times": {"this_property": ["HSE06 single point with band energies, 2 runs (8 atoms): 12 s (3×3×3 k-mesh, bands at 2 k-points) and 21 s (60 k-points, bands at 5 k-points) on 16 vCPUs (Intel Xeon).", "HSE06+SOC single point with band energies (8 atoms, 3×3×3 k-mesh, bands at 2 k-points): 71 s on 16 vCPUs (AMD EPYC).", "Together these used 28 vCPU-minutes."]}}